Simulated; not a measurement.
{"series": "Core levels after a step on several surfaces: first ZrCl₄ binds at X–H and loses Cl as HCl; and in this step NH₃ replaces the grafted group's Cl with NH₂, releasing HCl", "what_changes": "the surface", "about": "These values are gathered from the members' own records, and the series may have further members that aren't given here. A pair of members is compared in the methods that have both. The methods disagree on it if two put it in opposite orders, each by more than any stated margin, and it's otherwise too close to tell if one is within that margin. Signs are counted likewise. A percentage is null where the mean size is within the margin. Agreement between methods doesn't show that they're right.", "quantities": [{"quantity": "Zr 3d5/2 binding energy from the clean face's vacuum level, in eV", "methods_and_checks": ["Plane-wave PAW DFT in VASP 6.6.1, as the difference of total energies with and without a core hole, corrected on a surface for the hole's periodic images. Each functional takes the same structure, which r²SCAN+rVV10 in our DFT code relaxed, mostly from a learned potential's proposal. Each element's binding energies are tied to one measured line, so the functionals' agreement on their size shows little, and it's their changes between members that test them. The runs have a frozen core, and on our test molecules r²SCAN's 2p shifts of Al, Si, P and S were on average 6 to 7% larger than all-electron PySCF's, by up to 0.6 eV, and some metals' were off by as large a share or more. A small shift whose initial- and final-state parts nearly cancel can be off by a larger one. A member with unlike atoms of an element gives the sort that its note names. Unless the quantity names an element, that atom can be of another element from one member to the next, as the one that binds comes first. Outside metals each face has its own zero, its vacuum level, so a change of binding energy between faces includes that of their potentials, and spectra wouldn't show it as it stands. Members can differ in their site and coverage, and their own records have the known errors."], "members": [{"member": "α-cristobalite SiO₂(101) with 4.9 single silanols per nm²", "note": "3d5/2 of Zr in Cl2H2NZr, bonded to N and 2 Cl, and to 2 O of the surface; its sort is unchecked against measurements", "r²SCAN": 188.2, "HSE06": 188.22, "PBEsol": 187.81}, {"member": "β-Si₃N₄(0001) with 6.0 NH₂ and 6.0 NH per nm²", "note": "3d5/2 of Zr in Cl2H2NZr, bonded to N and 2 Cl, and to 4 N of the surface; its sort is unchecked against measurements", "r²SCAN": 184.97, "HSE06": 184.95, "PBEsol": 184.57}], "agreement": {"margin": 0.1, "all methods": {"on_each_member's_sign": {"agree": 2, "disagree": 0}, "on_each_pair's_order": {"agree": 1, "disagree": 0}}, "HSE06 against r²SCAN": {"on_each_member's_sign": {"agree": 2, "disagree": 0}, "on_each_pair's_order": {"agree": 1, "disagree": 0}, "mean_difference": 0.0, "mean_absolute_difference_as_percent_of_the_mean_size": 0.0, "mean_absolute_difference_in_changes_between_members_as_percent_of_their_mean_size": 1.2}, "PBEsol against r²SCAN": {"on_each_member's_sign": {"agree": 2, "disagree": 0}, "on_each_pair's_order": {"agree": 1, "disagree": 0}, "mean_difference": -0.395, "mean_absolute_difference_as_percent_of_the_mean_size": 0.2, "mean_absolute_difference_in_changes_between_members_as_percent_of_their_mean_size": 0.3}}}, {"quantity": "Cl 2p3/2 binding energy from the clean face's vacuum level, in eV", "methods_and_checks": ["Plane-wave PAW DFT in VASP 6.6.1, as the difference of total energies with and without a core hole, corrected on a surface for the hole's periodic images. Each functional takes the same structure, which r²SCAN+rVV10 in our DFT code relaxed, mostly from a learned potential's proposal. Each element's binding energies are tied to one measured line, so the functionals' agreement on their size shows little, and it's their changes between members that test them. The runs have a frozen core, and on our test molecules r²SCAN's 2p shifts of Al, Si, P and S were on average 6 to 7% larger than all-electron PySCF's, by up to 0.6 eV, and some metals' were off by as large a share or more. A small shift whose initial- and final-state parts nearly cancel can be off by a larger one. A member with unlike atoms of an element gives the sort that its note names. Unless the quantity names an element, that atom can be of another element from one member to the next, as the one that binds comes first. Outside metals each face has its own zero, its vacuum level, so a change of binding energy between faces includes that of their potentials, and spectra wouldn't show it as it stands. Members can differ in their site and coverage, and their own records have the known errors."], "members": [{"member": "α-cristobalite SiO₂(101) with 4.9 single silanols per nm²", "note": "2p3/2 of Cl in Cl2H2NZr, bonded to Zr; its sort is unchecked against measurements", "r²SCAN": 204.68, "HSE06": 204.71, "PBEsol": 204.72}, {"member": "β-Si₃N₄(0001) with 6.0 NH₂ and 6.0 NH per nm²", "note": "2p3/2 of Cl in Cl2H2NZr, bonded to Zr; the mean of 1 at 201.61 and 1 at 201.90 in r²SCAN; its sort is unchecked against measurements", "r²SCAN": 201.76, "HSE06": 201.75, "PBEsol": 201.82}], "agreement": {"margin": 0.1, "all methods": {"on_each_member's_sign": {"agree": 2, "disagree": 0}, "on_each_pair's_order": {"agree": 1, "disagree": 0}}, "HSE06 against r²SCAN": {"on_each_member's_sign": {"agree": 2, "disagree": 0}, "on_each_pair's_order": {"agree": 1, "disagree": 0}, "mean_difference": 0.01, "mean_absolute_difference_as_percent_of_the_mean_size": 0.0, "mean_absolute_difference_in_changes_between_members_as_percent_of_their_mean_size": 1.4}, "PBEsol against r²SCAN": {"on_each_member's_sign": {"agree": 2, "disagree": 0}, "on_each_pair's_order": {"agree": 1, "disagree": 0}, "mean_difference": 0.05, "mean_absolute_difference_as_percent_of_the_mean_size": 0.0, "mean_absolute_difference_in_changes_between_members_as_percent_of_their_mean_size": 0.7}}}, {"quantity": "N 1s binding energy from the clean face's vacuum level, in eV", "methods_and_checks": ["Plane-wave PAW DFT in VASP 6.6.1, as the difference of total energies with and without a core hole, corrected on a surface for the hole's periodic images. Each functional takes the same structure, which r²SCAN+rVV10 in our DFT code relaxed, mostly from a learned potential's proposal. Each element's binding energies are tied to one measured line, so the functionals' agreement on their size shows little, and it's their changes between members that test them. The runs have a frozen core, and on our test molecules r²SCAN's 2p shifts of Al, Si, P and S were on average 6 to 7% larger than all-electron PySCF's, by up to 0.6 eV, and some metals' were off by as large a share or more. A small shift whose initial- and final-state parts nearly cancel can be off by a larger one. A member with unlike atoms of an element gives the sort that its note names. Unless the quantity names an element, that atom can be of another element from one member to the next, as the one that binds comes first. Outside metals each face has its own zero, its vacuum level, so a change of binding energy between faces includes that of their potentials, and spectra wouldn't show it as it stands. Members can differ in their site and coverage, and their own records have the known errors."], "members": [{"member": "α-cristobalite SiO₂(101) with 4.9 single silanols per nm²", "note": "1s of N in Cl2H2NZr, bonded to 2 H and Zr; its sort is unchecked against measurements", "r²SCAN": 403.85, "HSE06": 403.88, "PBEsol": 403.89}, {"member": "β-Si₃N₄(0001) with 6.0 NH₂ and 6.0 NH per nm²", "note": "1s of N in Cl2H2NZr, bonded to 2 H and Zr; its sort is unchecked against measurements", "r²SCAN": 400.88, "HSE06": 400.88, "PBEsol": 400.96}], "agreement": {"margin": 0.1, "all methods": {"on_each_member's_sign": {"agree": 2, "disagree": 0}, "on_each_pair's_order": {"agree": 1, "disagree": 0}}, "HSE06 against r²SCAN": {"on_each_member's_sign": {"agree": 2, "disagree": 0}, "on_each_pair's_order": {"agree": 1, "disagree": 0}, "mean_difference": 0.015, "mean_absolute_difference_as_percent_of_the_mean_size": 0.0, "mean_absolute_difference_in_changes_between_members_as_percent_of_their_mean_size": 1.0}, "PBEsol against r²SCAN": {"on_each_member's_sign": {"agree": 2, "disagree": 0}, "on_each_pair's_order": {"agree": 1, "disagree": 0}, "mean_difference": 0.06, "mean_absolute_difference_as_percent_of_the_mean_size": 0.0, "mean_absolute_difference_in_changes_between_members_as_percent_of_their_mean_size": 1.3}}}, {"quantity": "shift from the substrate's own line, of a surface atom that the species has changed, in eV", "methods_and_checks": ["Plane-wave PAW DFT in VASP 6.6.1, as the difference of total energies with and without a core hole, corrected on a surface for the hole's periodic images. Each functional takes the same structure, which r²SCAN+rVV10 in our DFT code relaxed, mostly from a learned potential's proposal. Each element's binding energies are tied to one measured line, so the functionals' agreement on their size shows little, and it's their changes between members that test them. The runs have a frozen core, and on our test molecules r²SCAN's 2p shifts of Al, Si, P and S were on average 6 to 7% larger than all-electron PySCF's, by up to 0.6 eV, and some metals' were off by as large a share or more. A small shift whose initial- and final-state parts nearly cancel can be off by a larger one. A member with unlike atoms of an element gives the sort that its note names. Unless the quantity names an element, that atom can be of another element from one member to the next, as the one that binds comes first. Outside metals each face has its own zero, its vacuum level, so a change of binding energy between faces includes that of their potentials, and spectra wouldn't show it as it stands. Members can differ in their site and coverage, and their own records have the known errors."], "members": [{"member": "α-cristobalite SiO₂(101) with 4.9 single silanols per nm²", "note": "1s of surface O bonded to Si, and to Zr of the species; its sort is unchecked against measurements", "r²SCAN": -0.86, "HSE06": -0.85, "PBEsol": -0.8}, {"member": "β-Si₃N₄(0001) with 6.0 NH₂ and 6.0 NH per nm²", "note": "1s of surface N bonded to 2 Si, and to Zr of the species; its sort is unchecked against measurements", "r²SCAN": -0.74, "HSE06": -0.72, "PBEsol": -0.67}], "agreement": {"margin": 0.1, "all methods": {"on_each_member's_sign": {"agree": 2, "disagree": 0}, "on_each_pair's_order": {"agree": 1, "disagree": 0}}, "HSE06 against r²SCAN": {"on_each_member's_sign": {"agree": 2, "disagree": 0}, "on_each_pair's_order": {"agree": 1, "disagree": 0}, "mean_difference": 0.015, "mean_absolute_difference_as_percent_of_the_mean_size": 1.9, "mean_absolute_difference_in_changes_between_members_as_percent_of_their_mean_size": 8.3}, "PBEsol against r²SCAN": {"on_each_member's_sign": {"agree": 2, "disagree": 0}, "on_each_pair's_order": {"agree": 1, "disagree": 0}, "mean_difference": 0.065, "mean_absolute_difference_as_percent_of_the_mean_size": 8.1, "mean_absolute_difference_in_changes_between_members_as_percent_of_their_mean_size": 8.3}}}]}